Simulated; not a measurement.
{"formula": "WMo2Cl12", "space_group": "P-31m", "property": "band gap", "method": {"name": "HSE06, without phonons or spin–orbit coupling", "program": "dft", "known_error": "In our one test on a magnet of a 4d or 5d metal HSE06's gap was about 2 eV wider than the measured one, and in 44 magnetic insulators of 3d metals it missed by 0.7 eV on average."}, "notes": ["Spin–orbit coupling, which is left out, may change this gap.", "An atomic sphere holds only a third to three quarters of a 4d or 5d ion's spin.", "The remaining notes are on the crystal's structure and ground state.", "r²SCAN+U+rVV10 can choose the wrong magnetic order, or give one to a crystal that really has none."], "caution": "The crystal's structure or ground state is in some doubt; see the notes after the results.", "values": {"band_gap_eV": 1.59, "gap_type": "direct", "valence_top_at": "M", "conduction_bottom_at": "M", "least_direct_gap_eV": 1.59, "band_gap_with_spin_orbit_eV": null, "sizes_of_the_largest_moments_within_atomic_spheres_μB": {"Mo": 2.07}}, "structure": {"cell": {"a": 6.156, "c": 11.384}, "sites": [["W", "1a", 0, 0, 0], ["Mo", "2d", "1/3", "2/3", 0.5], ["Cl", "6k", 0.3048, 0, 0.1162], ["Cl", "6k", 0.343, 0, 0.6247]], "relaxed_in": "r²SCAN+U+rVV10 (U = 3 eV on W and 2.7 eV on Mo)", "starting_structure": "a calculated one, made by putting other elements into a structure from the Materials Project or the Crystallography Open Database and relaxing it with the learned potential PET-OMat"}, "ground_state": {"method": "r²SCAN+U+rVV10", "program": "dft", "energy_above_hull_meV_per_atom": 0, "band_gap_eV": 1.65, "band_gap_with_spin_orbit_eV": 1.57, "magnetic_order": "antiferromagnetic"}, "notes_on_the_results": {"notes": ["HSE06 with spin–orbit coupling isn't set up here for magnets. The change that the coupling makes in r²SCAN+U+rVV10 would leave a gap of 1.51 eV, but what it does to this partly filled shell there needn't hold in HSE06.", "The remaining notes are on the crystal's structure and ground state.", "A U works against bonds between atoms of Mo or W, and favours moments in their place. In this crystal, atoms of Mo or W have moments, and their polyhedra share edges or faces. Not all such neighbours really bond. But if these do, their moments, their couplings and the gap may be false, and a form with shorter bonds may be more stable.", "The gap in r²SCAN+U+rVV10 may be too narrow, but a U on Mo or W can also open a gap in a crystal that is really a metal."]}, "run_times": {"this_property": ["HSE06 single point, 2 runs (15 atoms, 32 k-points, spin-polarised): 22 to 33 s each on 16 vCPUs.", "PBEsol+U single point (15 atoms, 12 k-points, spin-polarised): 15 s on 4 vCPUs (Intel Xeon).", "Together these used 16 vCPU-minutes."]}}